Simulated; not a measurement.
{"formula": "RbCeCl5", "space_group": "C2/c", "property": "effective masses", "method": {"name": "r²SCAN+rVV10 without spin–orbit coupling or phonons, as the bare bands' conductivity masses, averaged over each edge's carriers at 300 K", "program": "The DFT code and BoltzTraP2 26.3.1"}, "notes": ["A carrier's mass is the harmonic mean over directions.", "The distance to the next band is the least at one k-point, among the states within 0.1 eV of the edge.", "Values are capped at 50 mₑ. A heavier mass is only rough, and the interpolation's noise can make it far too light.", "Coordinates of k are in the reciprocal axes of the conventional cell.", "The remaining notes are on the crystal's structure and ground state.", "The gap of a halide in r²SCAN+rVV10 is typically 25 to 35% too narrow, by our tests."], "caution": "Some of these results are doubtful; see the notes after them.", "values": {"electron_mass_mₑ": "over 50", "electron_masses_by_direction_mₑ": {"along c": "over 50", "along b": "over 50", "normal to the bc plane": "over 50"}, "electron_density_of_states_mass_mₑ": 48, "effective_density_of_conduction_states_at_300_K_per_cm3": 8.3e+21, "conduction_bottom_at": "Γ", "distance_to_the_next_conduction_band_eV": 0.0, "hole_mass_mₑ": 7.9, "hole_masses_by_direction_mₑ": {"at 11° from [10−1]": 5.2, "at 14° from [101]": 7.8, "along b": 16}, "hole_density_of_states_mass_mₑ": 12, "effective_density_of_valence_states_at_300_K_per_cm3": 1e+21, "valence_top_at": "near k = (0.56, 0.37, −0.13)", "distance_to_the_next_valence_band_eV": 0.0}, "structure": {"cell": {"a": 11.637, "b": 7.299, "c": 11.083, "beta": 114.5}, "sites": [["Rb", "4e", 0, 0.5049, 0.25], ["Ce", "4a", 0, 0, 0], ["Cl", "4e", 0, 0.0311, 0.25], ["Cl", "8f", 0.1222, 0.3062, 1.0439], ["Cl", "8f", 0.2013, 0.1872, 0.6181]], "relaxed_in": "r²SCAN+rVV10", "starting_structure": "a calculated one from the Alexandria database"}, "ground_state": {"method": "r²SCAN+rVV10", "program": "dft", "energy_above_hull_meV_per_atom": 54, "magnetic_order": "none"}, "notes_on_the_results": {"notes": ["The conduction band comes within 0.02 eV of its bottom at a point near k = (0.56, 0.37, −0.13) too.", "Electrons, whose edge lies at Γ: 94 mₑ along c, 2700 along b and 8000 normal to the bc plane, with a harmonic mean of 270. Their band comes within 0.02 eV of that edge at a point near k = (0.56, 0.37, −0.13), where the gap counts as direct. Their density-of-states mass, with all bands and valleys, is 47.8 mₑ. At the edge's own wavevector, the next band lies 0.01 eV higher. Among the states within 0.1 eV of the edge, that vertical distance falls to zero.", "HSE06 puts a band edge in another valley, so the masses may differ from these.", "With spin–orbit coupling the conduction bottom is at the zone-boundary point k = (1, 0, 0), so the electrons' masses may differ from these.", "The conduction band may be cerium's 4f, which r²SCAN misplaces.", "The remaining notes are on the crystal's structure and ground state.", "The crystal's relaxation moved far from the starting structure."], "on_the_method": {"known_error": "We have no test on bands as narrow as its electrons' and holes', whose masses depend strongly on the functional, and whose real carriers often hop as small polarons."}}, "run_times": {"this_property": ["r²SCAN+rVV10 single point with band energies, 5 runs (14 atoms, 24 k-points): from 6 s (bands at 44 k-points) to 75 s (bands at 320 k-points) on 16 vCPUs, summing to 2.2 min.", "r²SCAN+rVV10 single point with band energies (14 atoms, 24 k-points, bands at 1 k-point): 17 s on 4 vCPUs (Intel Xeon).", "BoltzTraP2, band interpolation and Boltzmann transport (14 atoms, 21 bands, 339 irreducible k-points): 7 s on 4 vCPUs (AMD EPYC).", "Together these used 37 vCPU-minutes."]}}